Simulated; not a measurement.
{"material": "amorphous SiO₂/largely crystalline HfO₂ with an oxide layer of 50% Ge and 50% Ho", "family": "dipole layers between amorphous silica and largely crystalline hafnia", "design": {"dopant": "Ho", "codopant": "Ge", "share": 50}, "added_cations_1e14_per_cm2": {"Ge": 3.63, "Ho": 3.63}, "method": "Learned potentials made this structure. NEP89 quenched the two films, and PET-MAD relaxed them, and then, with every mass set to 25 u, melted the middle of the stack at 5000 K, held it at 3200 K for 4.5 ps, cooled it to 1400 K in 9 ps and then to 100 K, and relaxed it. r²SCAN in our DFT code at 500 eV (PAW, Γ point, dipole correction) then relaxed it for up to 12 steps, towards 0.12 eV/Å. Atoms tagged 0 stayed where the potentials put them, and those tagged 2 moved as one body. The undoped stacks' and crystalline oxides' values were calculated beforehand in our DFT code, with the same PAW files. A threshold shift is the vacuum step of a blank, which is the same stack with a layer of HfO₂, less this stack's. The learned potential is poor for open 4f shells, so it melted Y in place of Ho, and only the DFT relaxation tells the two apart. There Ho is trivalent, with its 4f electrons held in the core, so their levels are left out of the gap.", "check_against_measurements": "This method missed its check: for six elements, differences between mean shifts were 0.32 V off, where 0.25 was allowed and predicting no change gives 0.44. That supports a large change's direction, and not its size. The other quantities are unchecked. No measured shift was compared for Ge. No measured shift was compared for Ho.", "limits": "There is no silicon channel, gate metal or fixed charge, and the layer was put at the interface by hand. The potentials have no explicit long-range electrostatics. PET-MAD's energies favour large dipoles more than r²SCAN's do, so it probably exaggerates differences between layers. The slab's free faces can set its gap. The melt's height is fixed by an assumed volume for each oxide, which the added thickness mostly repeats.", "note": "This is one small glass. Its step scatters from glass to glass by 0.6 to 1.2 V, depending on the layer, so only the mean of many is a prediction. A state's shares are as our DFT code divides it among the atoms, and another division would give other shares.", "caution": "Some of these results are doubtful; see the notes after them.", "zero_of_the_shifts": "The blank only adds HfO₂ to HfO₂, which should shift nothing, yet its vacuum step lies 0.26 ± 0.05 V from that of the stack with no layer, for an unknown cause. So the zero of these shifts is unsure by about that much, and those from the blank were mostly more negative than the measured ones. This layer's mean shift is negative from the blank and positive from the stack with no layer, so the calculation doesn't show which way it moves a threshold.", "threshold_shift_of_all_cells_V": {"mean": -0.225, "standard_error": 0.069, "cells": 126, "mean_from_the_stack_with_no_layer": 0.033}, "r2SCAN": {"vacuum_step_hafnia_less_silica_eV": -1.66, "slab_gap_eV": 4.173, "highest_filled_state_shares": {"Si": 0.0, "O": 0.95, "Hf": 0.03, "Ho": 0.01, "Ge": 0.01}, "lowest_empty_state_shares": {"Si": 0.01, "O": 0.41, "Hf": 0.56, "Ho": 0.01, "Ge": 0.02}, "threshold_shift_V": 1.039, "largest_force_left_eV_per_angstrom": 0.047, "dopants": {"Ge": {"effective_coordination_number": 3.93, "oxygen_bond_angstrom": 1.748, "share_of_its_oxygens_on_Si": 0.62, "share_of_its_oxygens_on_Hf": 0.31}, "Ho": {"effective_coordination_number": 5.4, "oxygen_bond_angstrom": 2.272, "share_of_its_oxygens_on_Si": 0.55, "share_of_its_oxygens_on_Hf": 0.5}}, "Si_O_Si_bridges": 38, "oxygens_on_one_Si": 20, "O_O_bonds": 0}, "structure_from_the_learned_potentials": {"cell_angstrom": [10.5, 10.5, 30.0], "elements": "Si O O Si Si O O O O Si O O O Si O Si O Si O O O O Si O Si Si Si Si O O Si O O O Si Si Si Si O O O O Si O O O Si O O O O O O O O Si O O O O O O O O O Si O Si O Si O Si O O O Hf O O Hf O Hf Hf Hf O O Hf Hf O Hf O O O Hf O Hf O O O O O Hf Hf O O Hf O Hf O O O O O O Hf Hf O O Hf O O O O O Hf O Hf O O O Hf O Hf O O O Hf Hf O O Hf O O O O O Ho O O Ge O Ge O Ho O O O O O Ge O Ho O Ho O Ge O", "tags": "0111101011101010110111000111001100110100100001010011111111011110001000012122112121212112222112111121222122111121111221221211222222122112121121211111111111111111111111", "positions_angstrom": [[6.169, 8.598, 8.849], [4.656, 6.57, 17.553], [9.806, 3.247, 9.931], [0.458, 8.727, 11.879], [7.948, 3.633, 13.204], [3.147, 6.063, 7.09], [4.145, 4.76, 13.509], [7.966, 6.501, 6.346], [5.475, 8.075, 10.203], [9.291, 7.915, 14.519], [6.504, 4.025, 13.768], [3.481, 0.656, 8.509], [6.95, 1.925, 15.747], [1.668, 5.991, 7.78], [10.091, 8.248, 13.197], [1.436, 3.488, 6.48], [3.225, 5.816, 15.484], [6.773, 9.35, 13.442], [7.749, 8.847, 9.04], [5.892, 9.8, 17.078], [5.019, 1.093, 10.536], [1.649, 7.631, 11.692], [9.06, 3.06, 6.826], [9.16, 4.525, 7.471], [2.323, 1.757, 8.697], [10.149, 3.986, 11.329], [4.413, 4.935, 11.918], [1.751, 6.275, 10.826], [2.502, 4.258, 5.467], [5.231, 5.897, 5.69], [8.751, 7.819, 9.816], [8.748, 4.456, 12.093], [0.892, 1.212, 9.218], [1.892, 6.64, 9.259], [6.274, 7.315, 11.391], [4.274, 9.772, 16.785], [6.396, 6.218, 6.833], [3.462, 7.037, 16.538], [6.425, 4.864, 7.771], [9.197, 1.808, 7.86], [7.604, 2.142, 12.645], [5.918, 7.503, 7.689], [6.14, 3.351, 7.194], [2.119, 2.193, 7.144], [5.834, 2.175, 8.263], [2.872, 2.613, 9.99], [3.899, 4.96, 6.117], [6.006, 8.122, 12.755], [10.445, 3.09, 5.886], [4.702, 3.563, 6.444], [1.954, 7.332, 17.109], [0.98, 10.203, 12.16], [0.447, 5.355, 11.064], [3.066, 5.464, 11.253], [5.673, 5.857, 11.609], [3.963, 2.172, 11.146], [4.855, 3.498, 11.358], [9.064, 0.832, 10.456], [7.493, 2.953, 6.311], [0.935, 4.861, 14.715], [7.83, 7.121, 10.972], [10.004, 8.532, 10.55], [3.443, 1.68, 12.598], [9.209, 6.753, 8.677], [0.376, 6.528, 6.859], [5.028, 0.92, 8.928], [8.95, 6.32, 14.589], [9.854, 1.72, 9.342], [5.696, 10.062, 8.428], [9.309, 6.097, 7.229], [1.32, 4.409, 7.84], [2.307, 4.427, 15.491], [7.346, 10.131, 22.715], [9.528, 0.742, 13.699], [2.092, 2.395, 24.48], [5.596, 3.767, 23.005], [6.725, 5.65, 19.737], [1.61, 6.502, 19.709], [3.848, 6.35, 24.108], [2.0, 9.004, 20.867], [2.096, 3.765, 23.007], [6.347, 1.265, 17.51], [9.095, 9.017, 23.008], [4.273, 0.677, 20.336], [5.599, 5.205, 24.531], [7.448, 2.297, 20.429], [0.34, 7.794, 20.375], [7.344, 7.605, 22.524], [0.348, 6.352, 24.108], [0.343, 7.604, 22.523], [9.096, 7.646, 24.481], [7.018, 0.618, 19.365], [8.746, 10.009, 18.969], [5.598, 10.455, 24.53], [1.932, 4.753, 19.02], [7.409, 3.229, 18.562], [4.94, 2.452, 18.322], [8.979, 3.562, 20.876], [2.093, 7.645, 24.483], [9.432, 1.091, 20.078], [2.095, 9.016, 23.009], [7.348, 6.352, 24.107], [3.841, 7.604, 22.524], [9.03, 8.887, 20.833], [0.346, 1.102, 24.105], [0.346, 10.13, 22.717], [0.338, 2.462, 20.37], [5.644, 8.595, 20.799], [1.961, 1.954, 19.146], [0.069, 3.925, 19.067], [0.342, 2.354, 22.521], [7.265, 5.629, 17.341], [5.968, 6.646, 14.938], [8.674, 4.935, 18.708], [7.338, 7.397, 20.387], [9.096, 10.455, 24.531], [3.839, 2.354, 22.522], [5.599, 4.604, 18.109], [0.348, 4.881, 22.718], [2.097, 10.454, 24.532], [2.08, 3.657, 20.902], [5.593, 2.397, 24.477], [7.606, 8.361, 18.64], [3.875, 9.346, 20.178], [2.099, 5.204, 24.533], [3.846, 1.103, 24.106], [9.093, 2.397, 24.477], [3.846, 4.88, 22.718], [5.594, 7.646, 24.479], [9.096, 3.768, 23.005], [10.028, 8.288, 15.922], [7.347, 1.103, 24.104], [3.845, 10.13, 22.718], [2.085, 4.138, 17.087], [3.894, 4.518, 19.26], [5.595, 9.018, 23.007], [3.877, 2.583, 20.225], [7.342, 2.356, 22.521], [5.701, 3.229, 20.882], [8.977, 1.507, 15.47], [9.097, 5.205, 24.531], [0.079, 8.928, 18.567], [7.347, 4.882, 22.715], [4.124, 0.8, 16.206], [1.64, 10.143, 16.399], [2.15, 1.745, 16.949], [0.323, 1.982, 15.753], [8.607, 0.46, 17.18], [9.804, 4.975, 15.31], [7.711, 9.851, 12.201], [5.393, 5.096, 14.726], [9.262, 6.461, 19.933], [6.657, 7.617, 16.667], [8.914, 3.55, 14.591], [9.766, 5.03, 17.006], [2.802, 2.942, 14.984], [5.181, 4.054, 16.129], [0.38, 2.923, 12.283], [0.879, 8.731, 16.967], [3.594, 9.479, 18.232], [1.31, 1.468, 13.416], [5.864, 10.495, 14.041], [5.032, 1.96, 14.36], [7.829, 8.718, 14.63], [8.634, 0.797, 12.139], [4.016, 8.442, 15.869]]}, "structure_after_r2SCAN": {"cell_angstrom": [10.5, 10.5, 30.0], "elements": "Si O O Si Si O O O O Si O O O Si O Si O Si O O O O Si O Si Si Si Si O O Si O O O Si Si Si Si O O O O Si O O O Si O O O O O O O O Si O O O O O O O O O Si O Si O Si O Si O O O Hf O O Hf O Hf Hf Hf O O Hf Hf O Hf O O O Hf O Hf O O O O O Hf Hf O O Hf O Hf O O O O O O Hf Hf O O Hf O O O O O Hf O Hf O O O Hf O Hf O O O Hf Hf O O Hf O O O O O Ho O O Ge O Ge O Ho O O O O O Ge O Ho O Ho O Ge O", "tags": "0111101011101010110111000111001100110100100001010011111111011110001000012122112121212112222112111121222122111121111221221211222222122112121121211111111111111111111111", "positions_angstrom": [[6.169, 8.598, 8.849], [4.65, 6.542, 17.432], [9.794, 3.244, 9.933], [0.47, 8.716, 11.846], [7.965, 3.632, 13.194], [3.147, 6.063, 7.09], [4.136, 4.673, 13.448], [7.966, 6.501, 6.346], [5.475, 8.047, 10.19], [9.255, 7.936, 14.458], [6.503, 3.986, 13.726], [3.481, 0.656, 8.509], [6.925, 1.907, 15.677], [1.668, 5.991, 7.78], [10.068, 8.256, 13.145], [1.436, 3.488, 6.48], [3.194, 5.757, 15.407], [6.742, 9.38, 13.395], [7.749, 8.847, 9.04], [5.872, 9.718, 16.947], [5.012, 1.075, 10.535], [1.656, 7.609, 11.699], [9.06, 3.06, 6.826], [9.16, 4.525, 7.471], [2.323, 1.757, 8.697], [10.164, 3.963, 11.336], [4.444, 4.915, 11.871], [1.776, 6.262, 10.823], [2.502, 4.258, 5.467], [5.231, 5.897, 5.69], [8.754, 7.823, 9.81], [8.782, 4.469, 12.106], [0.892, 1.212, 9.218], [1.892, 6.64, 9.259], [6.279, 7.312, 11.387], [4.251, 9.713, 16.666], [6.396, 6.218, 6.833], [3.442, 7.002, 16.427], [6.425, 4.864, 7.771], [9.197, 1.808, 7.86], [7.679, 2.134, 12.641], [5.918, 7.503, 7.689], [6.14, 3.351, 7.194], [2.119, 2.193, 7.144], [5.834, 2.175, 8.263], [2.877, 2.623, 9.976], [3.899, 4.96, 6.117], [5.976, 8.148, 12.722], [10.445, 3.09, 5.886], [4.702, 3.563, 6.444], [1.932, 7.295, 17.0], [0.998, 10.191, 12.122], [0.503, 5.307, 11.079], [3.118, 5.475, 11.2], [5.714, 5.843, 11.637], [3.971, 2.174, 11.125], [4.89, 3.488, 11.292], [9.078, 0.808, 10.438], [7.493, 2.953, 6.311], [0.9, 4.843, 14.642], [7.84, 7.139, 10.98], [10.025, 8.527, 10.515], [3.437, 1.705, 12.574], [9.209, 6.753, 8.677], [0.376, 6.528, 6.859], [5.028, 0.92, 8.928], [8.915, 6.341, 14.542], [9.854, 1.72, 9.342], [5.696, 10.062, 8.428], [9.309, 6.097, 7.229], [1.32, 4.409, 7.84], [2.266, 4.38, 15.41], [7.299, 10.043, 22.603], [9.566, 0.691, 13.684], [2.046, 2.308, 24.368], [5.55, 3.679, 22.893], [6.679, 5.598, 19.604], [1.537, 6.446, 19.578], [3.801, 6.263, 23.996], [1.957, 8.928, 20.761], [2.049, 3.678, 22.896], [6.325, 1.186, 17.411], [9.049, 8.93, 22.896], [4.192, 0.611, 20.208], [5.552, 5.118, 24.419], [7.416, 2.227, 20.318], [0.294, 7.738, 20.266], [7.298, 7.518, 22.412], [0.301, 6.264, 23.996], [0.296, 7.516, 22.411], [9.049, 7.559, 24.369], [6.969, 0.538, 19.278], [8.696, 9.945, 18.87], [5.551, 10.368, 24.419], [1.858, 4.693, 18.908], [7.393, 3.169, 18.471], [4.92, 2.391, 18.231], [8.945, 3.482, 20.783], [2.046, 7.558, 24.371], [9.386, 1.021, 19.974], [2.048, 8.928, 22.897], [7.301, 6.264, 23.995], [3.794, 7.516, 22.412], [8.976, 8.825, 20.726], [0.299, 1.015, 23.994], [0.299, 10.042, 22.605], [0.292, 2.385, 20.257], [5.598, 8.534, 20.697], [1.912, 1.888, 19.037], [0.007, 3.833, 18.946], [0.295, 2.266, 22.409], [7.24, 5.546, 17.212], [5.92, 6.613, 14.841], [8.638, 4.894, 18.608], [7.288, 7.338, 20.276], [9.049, 10.368, 24.419], [3.793, 2.266, 22.41], [5.559, 4.534, 18.022], [0.301, 4.794, 22.606], [2.05, 10.367, 24.42], [2.024, 3.595, 20.785], [5.547, 2.309, 24.365], [7.562, 8.291, 18.532], [3.833, 9.273, 20.073], [2.052, 5.116, 24.421], [3.8, 1.015, 23.994], [9.046, 2.309, 24.365], [3.8, 4.793, 22.606], [5.547, 7.559, 24.367], [9.05, 3.68, 22.893], [9.988, 8.313, 15.859], [7.3, 1.016, 23.992], [3.799, 10.042, 22.606], [2.03, 4.074, 16.994], [3.827, 4.457, 19.131], [5.549, 8.93, 22.895], [3.834, 2.523, 20.115], [7.295, 2.268, 22.409], [5.66, 3.17, 20.765], [8.959, 1.495, 15.414], [9.05, 5.118, 24.419], [0.051, 8.883, 18.475], [7.3, 4.795, 22.603], [4.111, 0.759, 16.128], [1.637, 10.118, 16.327], [2.139, 1.7, 16.866], [0.296, 1.96, 15.741], [8.555, 0.428, 17.103], [9.788, 5.013, 15.273], [7.708, 9.866, 12.176], [5.376, 5.05, 14.658], [9.205, 6.394, 19.864], [6.654, 7.54, 16.566], [8.892, 3.57, 14.61], [9.806, 5.161, 16.969], [2.756, 2.89, 14.914], [5.137, 3.995, 16.047], [0.354, 2.861, 12.278], [0.869, 8.703, 16.881], [3.595, 9.393, 18.124], [1.326, 1.423, 13.388], [5.826, 10.528, 13.971], [4.993, 1.978, 14.335], [7.787, 8.722, 14.581], [8.681, 0.778, 12.124], [3.957, 8.406, 15.732]]}, "notes_on_the_results": {"known_limit": "Where our DFT code holds a lanthanide's 4f shell in the core, it uses pslibrary's PAW files with an added f projector. That projector was set by agreement with VASP, so a repeat in VASP isn't wholly independent. "}, "run_times": ["melt and quench of 2 cells with the learned potential PET-MAD, 64 runs (166 atoms): 2,345 to 5,804 s each on 4 vCPUs (AMD EPYC, Intel Xeon).", "r²SCAN relaxation in our DFT code, 127 runs (166 atoms): 104 to 1,293 s each on 16 vCPUs (AMD EPYC, Intel Xeon).", "HSE06 single point in our DFT code, 4 runs (166 atoms): 643 to 992 s each on 16 vCPUs (AMD EPYC)."]}